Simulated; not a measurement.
{"step": "BH3* → BH2* + H*", "face": "W(110)", "about": "Part of a network of reactions for the thermal atomic layer deposition of W on itself. The slab was cut from the crystal at rev-vdW-DF2's lattice (a = 3.172 Å), and is 6.7 Å thick, with its lowest 50% of atoms held. In rev-vdW-DF2's tests of this slab with Cl, CO and an adatom, a finer k-mesh than the energies' moved an energy of adsorption by up to 0.04 eV (2.1%), a wider cell (where the site was the same) by 0.010 eV (0.5%), and more held layers by 0.02 eV (0.8%), where the percentages are of those energies' mean size.", "method": "Plane-wave PAW DFT in our DFT code. rev-vdW-DF2 made the structures and vibrations, from starts that learned potentials proposed, and r²SCAN+rVV10, optB88-vdW and RPBE are single points on those structures. optB88-vdW is close kin to rev-vdW-DF2, so their agreement shows little, and RPBE has no dispersion, so it binds large fragments too weakly. A star marks what is adsorbed. Each fragment is alone in its cell on a clean face, where a film that grows is crowded and rough. Energies are electronic, with no zero-point energy unless they say so. The slab is W64, with its lowest 32 atoms held, in a cell of 1.14 nm² by 22.5 Å, with a dipole correction. Its k-mesh is 3×3 for structures and 3×3 for energies, which are extrapolated from a Gaussian smearing of 0.2 eV. Each energy had a search for lower electronic states. rev-vdW-DF2's also tested for a magnet, and the other methods have spin only where it found one. Wavenumbers are with the slab held still, so by the reduced mass the stretch of a bond to one of its atoms is too low, by up to about half where that atom is much the lighter. Reactants and products are each at their lowest found, and apart, from runs that aren't among those timed here. Free molecules and solids were relaxed in rev-vdW-DF2 too, in cells and meshes of their own, and each method has one cutoff for them and the slab. Atoms count as bonded within 1.22 times the sum of their covalent radii plus 0.1 Å, and hollows of different stacking aren't told apart.", "search": "The learned potential PET-MAD began 18 scans and 40 guesses with the bonds half made, and refined the lowest, which it also tried at 24 other places. Another learned potential climbed from 32 copies of the lowest tops. DFT tried 3 of the lowest paths, and a lower one may exist. Moves between sites and conformers are taken to be faster than the step. One calculator jumped between all these structures, which is the likely cause of any warning on its trajectory's energy.", "known_errors": ["Against 15 barriers of small molecules on Ru, Rh, Ir and NiAl, derived from measurements (three are those of functionals that match molecular beams, one of them RPBE), the mean absolute error was 0.41 eV (46% of the mean size) in rev-vdW-DF2, 0.50 (55%) in r²SCAN+rVV10, 0.35 (39%) in optB88-vdW and 0.16 (18%) in RPBE. On average rev-vdW-DF2 put the 7 from the gas 0.56 eV (77%) too low, the 5 splittings on the surface 0.29 eV (31%) too low and the 3 recombinations 0.28 eV (22%) too high. In rev-vdW-DF2, 29 differences between them of over 0.2 eV (0.87 on average) were 58% off, and 86% had the right sign. So rev-vdW-DF2 missed our pass mark (0.2 eV and 25%, with differences under 50% off and 85% right in sign). RPBE met it. Trends between faces are barely tested. No measured case had a halogen, a precursor or a large ligand, or was on Mo or a silicide.", "A random 162 steps were searched again on PET-MAD alone, about three times as hard and from another seed. In rev-vdW-DF2 its top was over 0.1 eV lower (about 14% of a typical barrier) in 24, and that much higher in 11. Only 10 of the lower ones were converged saddles that lead to the products, and those were at most 0.5 eV lower.", "As a test of the program alone, VASP made r²SCAN+rVV10 single points on the same structures for 1099 steps of smaller fragments without spin. Its barriers differed from our DFT code's by a mean 0.004 eV (0.6% of their mean size), and by at most 0.03."], "outcome": "The top is a saddle that was converged on DFT's forces, with a negative curvature along its mode. DFT relaxations from its two sides gave the structures before and after it. Those could stop at 0.05 eV/Å, so either may be a shelf and no true minimum.", "top_above_the_reactants_eV": {"rev-vdW-DF2": 0.4, "r²SCAN+rVV10": 0.34, "optB88-vdW": 0.41, "RPBE": 0.33, "range": "0.08 eV, 22% of their mean size (0.07 eV without RPBE)"}, "top_above_the_free_molecule_eV": {"rev-vdW-DF2": -2.76, "r²SCAN+rVV10": -3.12, "optB88-vdW": -2.54, "RPBE": -2.31, "range": "0.81 eV, 30% of their mean size (0.58 eV without RPBE)", "signs": "agree"}, "reaction_energy_eV": {"rev-vdW-DF2": -0.22, "r²SCAN+rVV10": -0.39, "optB88-vdW": -0.18, "RPBE": -0.26, "range": "0.21 eV, 80% of their mean size (0.21 eV without RPBE)", "signs": "agree"}, "rates": {"about": "By transition-state theory, at kT/h over the highest in free energy of the top and the two sides, with no tunnelling, diffusion or count of equivalent paths. Where two fragments meet, a constant is per site, and is to be multiplied by both coverages. The adsorbate's atoms vibrate harmonically on a rigid slab, with imaginary modes and those under 50 cm⁻¹ raised to that, which understates the entropy of what is loosely bound.", "°C": [200, 300, 400], "forward": {"rev-vdW-DF2_zero_point_change_to_the_top_eV": -0.09, "rev-vdW-DF2_prefactor_over_the_top_at_300_°C_per_s": "2.3e+13", "log10_rate_constant_per_s": {"rev-vdW-DF2": [10.0, 10.7, 11.2], "r²SCAN+rVV10": [10.6, 11.2, 11.6], "optB88-vdW": [9.8, 10.5, 11.0], "RPBE": [10.7, 11.3, 11.7], "range": [0.9, 0.8, 0.7], "range_without_RPBE": [0.8, 0.7, 0.6]}}, "backward": {"rev-vdW-DF2_zero_point_change_to_the_top_eV": 0.0, "rev-vdW-DF2_prefactor_over_the_top_at_300_°C_per_s": "8.8e+12", "log10_rate_constant_per_s": {"rev-vdW-DF2": [6.4, 7.6, 8.4], "r²SCAN+rVV10": [5.2, 6.6, 7.5], "optB88-vdW": [6.6, 7.7, 8.5], "RPBE": [6.7, 7.8, 8.6], "range": [1.5, 1.2, 1.1], "range_without_RPBE": [1.4, 1.1, 1.0]}}, "from_the_gas": {"about": "Of an ideal gas that is trapped at every collision, and then either leaves or takes this step, on 15 sites a nm².", "collisions_per_site_and_s_at_10_Pa": [22000.0, 20000.0, 18000.0], "log10_chance_per_collision": {"rev-vdW-DF2": [0.0, 0.0, 0.0], "r²SCAN+rVV10": [0.0, 0.0, 0.0], "optB88-vdW": [0.0, 0.0, 0.0], "RPBE": [0.0, 0.0, 0.0], "range": [0.0, 0.0, 0.0], "range_without_RPBE": [0.0, 0.0, 0.0]}}}, "in_rev-vdW-DF2": {"apart": {"BH3*": "B to 3 W; H to 1 W (×3)", "BH2*": "B to 4 W; H to 1 W (×2)", "H*": "H to 3 W"}, "along_the_path": {"before": {"eV_against_the_top_on_the_structures_mesh": -0.41, "parting_B1–H2_Å": 1.27, "bonded": "B to 3 W; H to 1 W (×3)"}, "top": {"eV_against_the_top_on_the_structures_mesh": 0.0, "parting_B1–H2_Å": 1.72, "bonded": "B to 3 W; H to 2 W; H to 1 W"}, "after": {"eV_against_the_top_on_the_structures_mesh": -0.37, "parting_B1–H2_Å": 2.6, "bonded": "B to 3 W; H to 3 W; H to 1 W"}}, "at_the_top": {"bonds_to_the_slab_Å": {"B1–W(s)": [2.25, 2.37, 2.5], "H2–W(s)": [1.89, 2.06], "H3–W(s)": [1.89]}, "own_bonds_Å": {"B1–H3": 1.31, "B1–H4": 1.21}, "bader_charge_e": -0.86, "bader_charges_e": {"B1": 0.54, "H2": -0.37, "H3": -0.51, "H4": -0.53}, "work_function_eV": {"clean": 5.02, "with_it": 4.98}, "d_band_centre_of_the_bonded_atoms_when_clean_eV": 0.0, "largest_move_of_a_slab_atom_Å": 0.07, "wavenumbers_cm-1": "533i 179 337 451 480 632 696 923 1367 1413 1788 2512", "structure_Å": "B1 0.00 0.00 1.65; H2 -0.51 1.63 1.45; H3 -1.15 -0.59 1.85; H4 0.41 0.15 2.77; W(s) 1.63 -1.03 0.05; W(s) 0.74 1.56 0.03; W(s) -1.12 -1.08 0.02; W(s) -2.02 1.58 0.05"}}, "notes": ["No barrier was sought between the gas and its adsorbed state."], "run_times": ["a search for a fragment's poses with the learned potential PET-MAD (68 atoms): 71 s on 16 vCPUs (AMD EPYC).", "a search for a step's saddles with the learned potential PET-MAD (68 atoms): 890 s on 16 vCPUs (AMD EPYC).", "rev-vdW-DF2 search for a saddle and its ends in our DFT code, with the learned potential PET-MAD choosing the steps (68 atoms): 1,586 s on 16 vCPUs (Intel Xeon).", "rev-vdW-DF2 relaxation of a slab in our DFT code (64 atoms): 78 s on 16 vCPUs (Intel Xeon).", "rev-vdW-DF2 single point on a slab in our DFT code, with a search for lower electronic states, 3 runs (64 to 68 atoms): 35 to 689 s each on 16 vCPUs (AMD EPYC, Intel Xeon).", "r²SCAN+rVV10 single point on a slab in our DFT code, with a search for lower electronic states, 2 runs (64 to 68 atoms): 196 to 445 s each on 16 vCPUs (Intel Xeon).", "optB88-vdW single point on a slab in our DFT code, with a search for lower electronic states, 2 runs (64 to 68 atoms): 60 to 75 s each on 16 vCPUs (AMD EPYC).", "RPBE single point on a slab in our DFT code, with a search for lower electronic states, 2 runs (64 to 68 atoms): 36 to 47 s each on 16 vCPUs (AMD EPYC).", "searches for saddles and their ends with a learned potential, and not DFT (68 atoms): 13 s on one shared H100.", "rev-vdW-DF2 force constants of an adsorbate by finite differences in our DFT code (68 atoms): 641 s on 16 vCPUs (AMD EPYC)."]}